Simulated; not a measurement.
{"formula": "SrTeBr6", "space_group": "C2/m", "property": "relaxed structure and formation energy", "method": {"name": "r²SCAN+rVV10", "program": "dft", "known_error": "On layered crystals in our tests, it missed measured formation enthalpies by 0.08 eV per atom and volumes by 1.9% on average. Its competing phases and elements may have used any of our builds. Put on one zero, their energies agreed within 0.13 meV per atom in nine of ten, but about one magnetic run in fifty ended in another state."}, "notes": ["The values with spin–orbit coupling rest on a further run, with no atom moved. All the others leave it out.", "The hull is built from a list of measured and predicted phases of these elements, in the same method. Most of those were relaxed by a learned potential and then loosely by DFT, which in a few left the potential's cell as it was.", "A label such as Br1 counts that element's sites, in the structure's order.", "The formation energy is relative to fcc Sr (ferromagnetic in r²SCAN+rVV10, unlike the real metal; the moments lower that metal by about 8 meV per Sr atom), trigonal Te and solid Br₂.", "Our list of phases has no other structure of this formula, so none was compared.", "The gap of a halide in r²SCAN+rVV10 is typically 25 to 35% too narrow, by our tests.", "With spin–orbit coupling a gap in r²SCAN+rVV10 is usually too narrow, so it needn't be nearer the real one than the gap without."], "structure": {"cell": {"a": 7.239, "b": 11.486, "c": 6.992, "beta": 106.82}, "sites": [["Sr", "2a", 0, 0, 0], ["Te", "2d", 0, 0.5, 0.5], ["Br", "4i", 0.2451, 0, 0.7144], ["Br", "8j", 0.2094, 0.3306, 0.7409]], "relaxed_in": "r²SCAN+rVV10", "before_relaxation": {"source": "a calculated one from the Alexandria database", "space_group": "C2/m", "cell": {"a": 7.288, "b": 13.118, "c": 7.196, "beta": 106.8}, "sites": [["Sr", "2a", 0, 0, 0], ["Te", "2d", 0, 0.5, 0.5], ["Br", "4i", 0.2557, 0, 0.7231], ["Br", "8j", 0.2178, 0.3513, 0.7313]]}}, "values": {"formation_energy_eV_per_atom": -1.081, "energy_above_hull_meV_per_atom": 80, "cohesive_energy_eV_per_atom": 2.75, "band_gap_eV": 2.53, "gap_is_direct": false, "least_direct_gap_eV": 2.61, "density_g_per_cm3": 4.15, "volume_Å3_per_atom": 34.78, "magnetic_order": "none", "formation_energy_with_spin_orbit_eV_per_atom": -1.073, "band_gap_with_spin_orbit_eV": 2.28, "least_direct_gap_with_spin_orbit_eV": 2.28, "dimensions_of_bonding": 2, "is_polar": false, "nearest_neighbours_Å": {"Te–Br": 2.69, "Sr–Br": 3.03}, "neighbours": {"Sr": "6 Br (2 at 3.03 and 4 at 3.05 Å) [SrBr₆ octahedron, angles 79 to 101°]", "Te": "6 Br (2 at 2.69 and 4 at 2.73 Å) [TeBr₆ octahedron]", "Br1": "1 Te at 2.69 Å and 1 Sr at 3.03 Å", "Br2": "1 Te at 2.73 Å and 1 Sr at 3.05 Å"}, "lowest_mixture_of_other_formulas": [{"formula": "TeBr4", "space_group": "I4_1/amd", "share_of_atoms": 0.625, "formation_energy_eV_per_atom": -0.402, "structure_is_by_analogy": true}, {"formula": "SrBr2", "space_group": "P4/n", "share_of_atoms": 0.375, "formation_energy_eV_per_atom": -2.424, "structure_is_from": "the Materials Project"}], "energy_above_that_mixture_meV_per_atom": 80}, "notes_on_the_results": {"notes": ["DFT reaches this structure both by itself and after a learned potential has taken the relaxation's first steps. No distortion of lower symmetry was looked for, except any that an order of spins or orbitals brings, so the crystal may be unstable against one.", "Through its 6 Br, Sr shares edges with 2 Te, and corners with 2 Te. Through its 6 Br, Te shares edges with 2 Sr, and corners with 2 Sr.", "The strongest bonds, judged by their lengths, form layers, and the shortest contact between those is Br–Br at 3.81 Å.", "No moments survive from a start with parallel spins.", "The band gap is indirect, from a point near k = (0, 0.22, 0.5) to a point near k = (0.24, 1, −0.24). The least direct gap lies at a point near k = (0, 0.27, 0.5). Here k is in the reciprocal axes of the conventional cell."]}, "run_times": {"relaxation_and_ground_state": ["The learned potential PET-MAD, first guess at the structure, which DFT may not use (8 atoms): 11 s on 4 vCPUs (AMD EPYC).", "r²SCAN+rVV10 single point, 3 runs (8 atoms): from 7 s (3×3×3 k-mesh) to 17 s (30 k-points, spin-polarised) on 4 vCPUs (Intel Xeon), summing to 41 s.", "r²SCAN+rVV10 relaxation, 3 runs (8 atoms): from 9 s (3×3×3 k-mesh, 2 steps) to 18 s (3×3×3 k-mesh, 6 steps) on 4 vCPUs (Intel Xeon), summing to 41 s.", "r²SCAN+rVV10 relaxation (8 atoms, 150 k-points, 3 steps): 6 s on 16 vCPUs (Intel Xeon).", "r²SCAN+rVV10 single point with band energies, 2 runs (8 atoms, 32 k-points): 8 s (bands at 79 k-points) and 11 s (bands at 74 k-points) on 16 vCPUs (Intel Xeon).", "r²SCAN+rVV10 single point with band energies (8 atoms, 32 k-points, bands at 10 k-points): 12 s on 4 vCPUs (Intel Xeon).", "r²SCAN+rVV10+SOC single point with band energies, 2 runs (8 atoms, 3×3×3 k-mesh): 7 s (with a search for the band edges over many further k-points) and 12 s (bands at 13 k-points) on 16 vCPUs (Intel Xeon).", "Together these used 19 vCPU-minutes."]}}